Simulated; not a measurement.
{"formula": "Sc5Co2Rh", "space_group": "I4/mcm", "property": "orbital make-up of the electronic states", "method": {"name": "r²SCAN, with Löwdin's projections of the states", "program": "our DFT code", "known_error": "In our tests on 61 crystals, our DFT code and VASP agreed within 0.05 eV on a centre and 1 point on a share nine times in ten, but another choice of orbitals often changes a share by 10 to 60% of itself, and typically moves a centre by 0.1 eV, or by 0.3 for an early metal's d and 0.7 for a metal's p."}, "notes": ["Our DFT code projects the states on free atoms' orbitals, made orthogonal by Löwdin's method, and our own script averages over energy, so counts and shares are approximate.", "A shell's centre is the mean energy of the middle 80% of its filled states, over all its element's atoms, and its marks are the means around their 10% and 90% points. Its count includes its share of the bonds, so a formally empty shell has one too.", "Energies are from the Fermi level, and states are counted down to −12 eV, or −17 for Sc 3d. A shell may have gaps between its marks, so its centre is a mean and needn't be a level. Weight in a distant band can pull a mark far out, and the centre too.", "Densities of states are of both spins, and are converged to about 5%, except beside narrow peaks and in dips. Those at the Fermi level are averaged over about 0.1 eV, so beside a steep edge they take in its tail.", "The rest of the states lies in shells that aren't named, such as most elements' outer s, or in no orbital, as between the atoms. Most metals' empty p shells aren't projected on, so their neighbours' counts and shares take in part of that weight.", "The d shell of Sc is wide enough to take in part of the neighbours' states, so its weight in the filled states and at the Fermi level can be too high.", "The remaining notes are on the crystal's structure and ground state.", "r²SCAN puts the magnetic metals Cr, Fe and Co too low in energy beside many of their compounds, so one that has been made can seem unstable, most of all where that element is among its competing phases.", "r²SCAN can give a metal moments that are too large, or that the real one lacks, and can choose the wrong order."], "caution": "The crystal's structure or ground state is in some doubt; see the notes after the results.", "structure": {"cell": {"a": 6.583, "c": 13.619}, "sites": [["Sc", "4c", 0, 0, 0], ["Sc", "16l", 0.1775, 0.6775, 0.1432], ["Co", "8h", 0.3841, 0.8841, 0], ["Rh", "4a", 0, 0, 0.25]], "relaxed_in": "r²SCAN", "starting_structure": "a calculated one from the Alexandria database"}, "values": {"filled_shells": {"Sc 3d": {"electrons_per_atom": 1.8, "centre_eV": -1.81, "lower_mark_eV": -3.3, "upper_mark_eV": -0.3}, "Co 3d": {"electrons_per_atom": 8.0, "centre_eV": -1.92, "lower_mark_eV": -3.1, "upper_mark_eV": -0.8}, "Rh 4d": {"electrons_per_atom": 8.5, "centre_eV": -2.75, "lower_mark_eV": -3.3, "upper_mark_eV": -1.9}}, "states_at_the_fermi_level_per_eV_per_atom": 0.7, "mean_states_per_eV_per_atom_in_ranges_from_the_fermi_level": {"−1.5 to 0 eV": 0.91, "−0.3 to 0 eV": 0.75, "0 to 0.3 eV": 0.79, "0 to 1.5 eV": 1.22}, "shares_at_the_fermi_level_percent": {"Sc 3d": 59, "Co 3d": 20, "Rh 4d": 3, "the rest": 19}, "states_at_the_fermi_level_per_eV_per_atom_of_its_element": {"Sc 3d": 0.65, "Co 3d": 0.55, "Rh 4d": 0.15}}, "ground_state": {"method": "r²SCAN", "program": "our DFT code", "energy_above_hull_meV_per_atom": 53, "magnetic_order": "antiferromagnetic", "kind_of_order_is_decided_in_this_method": false}, "notes_on_the_results": {"notes": ["Within 1.5 eV of the Fermi level the density of states, per eV and atom and averaged over about 0.1 eV, is highest (1.54) at +1.00 eV. Within 1.5 eV of the Fermi level it is lowest (0.61) at −0.40 eV.", "The remaining notes are on the crystal's structure and ground state.", "The magnetic order is undecided, since the lowest states are too close to rank with confidence."]}, "run_times": {"this_property": ["Our DFT code, r²SCAN single point with density of states (32 atoms, 108 k-points, 500-point k-mesh for the density of states, spin-polarised): 3.0 min on 16 vCPUs (AMD EPYC)."]}}